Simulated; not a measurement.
{"formula": "BaPrAgSe2S", "space_group": "Cmcm", "property": "relaxed structure and formation energy", "method": {"name": "r²SCAN+rVV10", "program": "our DFT code"}, "notes": ["A learned potential took the relaxation's first steps, and DFT finished it. No distortion of lower symmetry was looked for, except any that an order of spins or orbitals brings, so the crystal may be unstable against one.", "The hull is built from a list of measured and predicted phases of these elements, in the same method. Most of those were relaxed by a learned potential and then loosely by DFT, which in a few left the potential's cell as it was.", "Our list of phases has no other structure of this formula, so none was compared.", "Pr is calculated as trivalent, with its 4f electrons held in the core, so their moment and levels are left out. Its PAW file is pslibrary's, regenerated with an added f projector that was set by agreement with VASP.", "Holding 4f in the core leaves false steps in formation energy from one lanthanide to the next. The energy above the hull mostly cancels these steps. A frozen 4f shell overstates the lanthanides' contraction. In our r²SCAN tests against measured cells, insulators' volumes were typically 2% too large with Pr or Nd and 1 to 2% too small with Dy to Tm, against 0.5% too large with Y, La or Lu.", "r²SCAN+rVV10 puts Cu's and Ag's filled d levels too high, so such a compound's gap is typically 0.6 to 1.1 eV too narrow, and can close."], "values": {"formation_energy_eV_per_atom": -1.857, "energy_above_hull_meV_per_atom": 0, "band_gap_eV": 1.59, "gap_is_direct": false, "least_direct_gap_eV": 1.99, "density_g_per_cm3": 5.91, "volume_Å3_per_atom": 26.98, "magnetic_order_without_4f_moments": "none", "dimensions_of_bonding": 3, "is_polar": false, "nearest_neighbours_Å": {"Ag–S": 2.59, "Ag–Se": 2.63, "Pr–S": 2.88, "Ba–S": 3.15}, "neighbours": {"Ag": "2 S at 2.59 Å, 2 Se at 2.63 Å and 4 Pr at 3.46 Å [AgS₂Se₂ tetrahedron, angles 104 to 112°]", "Ba": "2 S at 3.15 Å and 6 Se (4 at 3.41 and 2 at 3.56 Å)", "Pr": "2 S at 2.88 Å, 4 Se at 3.00 Å and 4 Ag at 3.46 Å [PrS₂Se₄ octahedron, angles 87 to 93°]", "Se": "1 Ag at 2.63 Å, 2 Pr at 3.00 Å and 3 Ba (2 at 3.41 and 1 at 3.56 Å)", "S": "2 Ag at 2.59 Å (112° apart), 2 Pr at 2.88 Å and 2 Ba at 3.15 Å"}, "shortest_distances_of_other_pairs_Å": {"Ag–Ba": 3.75}, "lowest_mixture_of_other_formulas": [{"formula": "BaPrAgSe3", "space_group": "Cmcm", "share_of_atoms": 0.667, "formation_energy_eV_per_atom": -1.814, "structure_is_by_analogy": true}, {"formula": "BaPrAgS3", "space_group": "Pnma", "share_of_atoms": 0.333, "formation_energy_eV_per_atom": -1.9, "structure_is_from": "OQMD"}], "energy_above_that_mixture_meV_per_atom": -15}, "structure": {"cell": {"a": 4.303, "b": 14.037, "c": 10.718}, "sites": [["Ag", "4c", 0, 0.473, 0.25], ["Ba", "4c", 0, 0.7401, 0.25], ["Pr", "4a", 0, 0, 0], ["Se", "8f", 0, 0.3571, 0.057], ["S", "4c", 0, 0.076, 0.25]], "relaxed_in": "r²SCAN+rVV10", "before_relaxation": {"source": "a calculated one from the Open Quantum Materials Database", "space_group": "Cmcm", "cell": {"a": 4.318, "b": 14.256, "c": 10.826}, "sites": [["Ag", "4c", 0, 0.471, 0.25], ["Ba", "4c", 0, 0.7394, 0.25], ["Pr", "4a", 0, 0, 0], ["Se", "8f", 0, 0.3578, 0.0565], ["S", "4c", 0, 0.0749, 0.25]]}}, "notes_on_the_results": {"notes": ["Through its 2 Se and 2 S, Ag shares edges with 3 Ba and 4 Pr, and corners with 2 Ag (Ag–S–Ag 112°) and 4 Ba. Through its 6 Se and 2 S, Ba shares faces with 2 Ba, edges with 3 Ag, 4 Ba and 6 Pr, and corners with 4 Ag and 4 Pr. Through its 4 Se and 2 S, Pr shares edges with 4 Ag, 6 Ba and 2 Pr, and corners with 4 Ba and 2 Pr (Pr–S–Pr 137°).", "The formation energy is relative to fcc Ag, bcc Ba, double hcp Pr, trigonal Se and orthorhombic S₈.", "No moments survive from a start with parallel spins.", "The band gap is indirect, from Γ to the zone-boundary point k = (0, 1, 0). The least direct gap lies at a point near k = (0, 0.67, 0). Here k is in the reciprocal axes of the conventional cell."], "on_the_method": {"known_error": "On compounds with a large volume per atom in our tests, it missed measured formation enthalpies by 0.06 eV per atom and volumes by 1.7% on average. Its competing phases and elements may have used any of our builds. Put on one zero, their energies agreed within 0.13 meV per atom in nine of ten, but about one magnetic run in fifty ended in another state."}}, "run_times": {"relaxation_and_ground_state": ["The learned potential PET-OMat, first guess at the structure, which DFT may not use (12 atoms): 9 s on 4 vCPUs (Intel Xeon).", "Our DFT code, r²SCAN+rVV10 single point, 2 runs (12 atoms): 31 s (144 k-points) and 33 s (48 k-points, spin-polarised) on 4 vCPUs (Intel Xeon).", "Our DFT code, r²SCAN+rVV10 relaxation (12 atoms, 48 k-points, 6 steps): 19 s on 16 vCPUs (Intel Xeon).", "Our DFT code, r²SCAN+rVV10 single point with band energies (12 atoms, 48 k-points, bands at 52 k-points): 5 s on 16 vCPUs (AMD EPYC).", "Our DFT code, r²SCAN+rVV10 single point with band energies, 3 runs (12 atoms, 48 k-points, bands at 8 k-points): 20 to 26 s each on 4 vCPUs (Intel Xeon), summing to 67 s.", "Together these used 16 vCPU-minutes."]}}